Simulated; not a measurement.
{"formula": "Ba2Pd6SnP", "space_group": "R-3m", "property": "orbital make-up of the electronic states", "method": {"name": "r²SCAN, with Löwdin's projections of the states", "program": "our DFT code", "known_error": "In our tests on 61 crystals, our DFT code and VASP agreed within 0.05 eV on a centre and 1 point on a share nine times in ten, but another choice of orbitals often changes a share by 10 to 60% of itself, and typically moves a centre by 0.1 eV, or by 0.3 for an early metal's d and 0.7 for a metal's p."}, "notes": ["Our DFT code projects the states on free atoms' orbitals, made orthogonal by Löwdin's method, and our own script averages over energy, so counts and shares are approximate.", "A shell's centre is the mean energy of the middle 80% of its filled states, over all its element's atoms, and its marks are the means around their 10% and 90% points. Its count includes its share of the bonds, so a formally empty shell has one too.", "Energies are from the Fermi level, and states are counted down to −12 eV, or −17 for Ba 5p, Sn 5s, Sn 5p and P 3p. A shell may have gaps between its marks, so its centre is a mean and needn't be a level. Weight in a distant band can pull a mark far out, and the centre too.", "Densities of states are of both spins, and are converged to about 5%, except beside narrow peaks and in dips. Those at the Fermi level are averaged over about 0.1 eV, so beside a steep edge they take in its tail.", "The rest of the states lies in shells that aren't named, such as most elements' outer s, or in no orbital, as between the atoms. Most metals' empty p shells aren't projected on, so their neighbours' counts and shares take in part of that weight.", "The empty d shell of Ba is projected on for the shares, and not for the counts.", "The d shell of Ba is wide enough to take in part of the neighbours' states, so its weight at the Fermi level can be too high.", "These states are calculated without spin–orbit coupling, which would split Ba 5p and Sn 5p."], "values": {"filled_shells": {"Ba 5p": {"electrons_per_atom": 6.0, "centre_eV": -13.83, "lower_mark_eV": -14.0, "upper_mark_eV": -13.6}, "Pd 4d": {"electrons_per_atom": 9.4, "centre_eV": -2.96, "lower_mark_eV": -4.6, "upper_mark_eV": -1.7}, "Sn 5s": {"electrons_per_atom": 1.4, "centre_eV": -8.31, "lower_mark_eV": -8.7, "upper_mark_eV": -4.5}, "Sn 5p": {"electrons_per_atom": 3.1, "centre_eV": -2.96, "lower_mark_eV": -5.2, "upper_mark_eV": -0.6}, "P 3p": {"electrons_per_atom": 3.8, "centre_eV": -4.43, "lower_mark_eV": -6.4, "upper_mark_eV": -0.8}}, "states_at_the_fermi_level_per_eV_per_atom": 0.42, "mean_states_per_eV_per_atom_in_ranges_from_the_fermi_level": {"−1.5 to 0 eV": 0.38, "−0.3 to 0 eV": 0.28, "0 to 0.3 eV": 0.47, "0 to 1.5 eV": 0.41}, "shares_at_the_fermi_level_percent": {"Pd 4d": 37, "Sn 5p": 23, "Ba 5d": 16, "P 3p": 6, "the rest": 18}, "states_at_the_fermi_level_per_eV_per_atom_of_its_element": {"Ba 5d": 0.33, "Pd 4d": 0.26, "Sn 5s": 0.021, "Sn 5p": 0.99, "P 3p": 0.24}}, "structure": {"cell": {"a": 6.553, "c": 17.903}, "sites": [["Ba", "6c", 0, 0, 0.2819], ["Pd", "18h", 0.143, 0.857, 0.1164], ["Sn", "3a", 0, 0, 0], ["P", "3b", 0, 0, 0.5]], "relaxed_in": "r²SCAN", "starting_structure": "a calculated one from the Alexandria database"}, "ground_state": {"method": "r²SCAN", "program": "our DFT code", "energy_above_hull_meV_per_atom": 9, "magnetic_order": "none"}, "notes_on_the_results": {"notes": ["Within 1.5 eV of the Fermi level the density of states, per eV and atom and averaged over about 0.1 eV, is highest (0.78) at −0.60 eV. It stays above half of that from −0.78 to −0.48 eV. Within 1.5 eV of the Fermi level it is lowest (0.13) at −0.35 eV."]}, "run_times": {"this_property": ["Our DFT code, r²SCAN single point with density of states, 2 runs (10 atoms, 7×7×7 k-mesh, 12×12×12 k-mesh for the density of states): 20 to 23 s each on 16 vCPUs (AMD EPYC).", "Of these, the runs added for the analysis of the shells (methods run: r²SCAN) used 6.1 vCPU-minutes.", "Of these, the runs added for the analysis of the Fermi level (methods run: r²SCAN) used 5.3 vCPU-minutes.", "A calculation may also rest on runs that weren't added for it."]}}